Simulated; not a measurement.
{"formula": "Rb2Zn3SiP4", "space_group": "C222", "property": "spin–orbit splittings at the band edges", "method": {"name": "r²SCAN with spin–orbit coupling", "program": "dft", "known_error": "In our tests on 11 semiconductors with no atom heavier than tellurium, r²SCAN's split-off energies were typically 5% under the measured ones (in Carrier and Wei, arXiv:cond-mat/0403409), while its gaps are usually too narrow, and its spin splittings have had only one test against measurement (Sakano et al., arXiv:1205.3005)."}, "notes": ["The bands, and so the gap, were made self-consistent with spin–orbit coupling, with no atom moved.", "Coordinates of k are in the reciprocal axes of the conventional cell."], "values": {"r²SCAN_gap_without_the_coupling_eV": 0.88, "r²SCAN_gap_with_the_coupling_eV": 0.88, "valence_top_at": "Γ", "conduction_bottom_at": "zone-boundary point k = (0, 1, 0)", "valence_spin_splitting_meV": 0, "valence_spin_splitting_coefficient_α_eV_Å": "under 0.05", "conduction_spin_splitting_meV": 0, "conduction_spin_splitting_coefficient_α_eV_Å": "under 0.05"}, "structure": {"cell": {"a": 5.599, "b": 14.415, "c": 5.586}, "sites": [["Rb", "4k", 0.25, 0.25, 0.2434], ["Zn", "2a", 0, 0, 0], ["Zn", "2b", 0, 0.5, 0], ["Zn", "2c", 0.5, 0, 0.5], ["Si", "2d", 0, 0, 0.5], ["P", "8l", 0.2318, 0.0969, 0.7314]], "relaxed_in": "r²SCAN", "starting_structure": "a calculated one, made by putting other elements into a structure from the Materials Project or the Crystallography Open Database and relaxing it with the learned potential PET-OMat"}, "ground_state": {"method": "r²SCAN", "program": "dft", "energy_above_hull_meV_per_atom": 18, "magnetic_order": "none"}, "notes_on_the_results": {"notes": ["Without the coupling, neither edge is a threefold level that lies clear of the other bands, so no split-off energy is given.", "Spins at the valence edge: the band's two branches lie within 1 meV of each other. Near Γ they have no splitting that is linear in k, or one with a coefficient under 0.05 eV Å. The fit gives about 0.044, which is too small to be resolved here.", "Spins at the conduction edge: the band's two branches lie within 1 meV of each other. Near the zone-boundary point k = (0, 1, 0) they have no splitting that is linear in k, or one with a coefficient under 0.05 eV Å. The fit gives about 0.014, which is too small to be resolved here.", "The remaining notes are on the crystal's structure and ground state.", "At its size, the gap in r²SCAN is typically 20 to 40% too narrow, by our tests, and can be under half the real one."]}, "run_times": {"this_property": ["r²SCAN+SOC single point with band energies (10 atoms, 64 k-points, with a search for the band edges over many further k-points): 23 s on 16 vCPUs (AMD EPYC)."]}}